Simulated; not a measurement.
{"formula": "AgCd2GaS4", "space_group": "Pmn2_1", "property": "point defect", "of": {"defect": "Mg on Ga's site"}, "method": {"name": "r²SCAN supercell at one k-point, searched from several starting structures in PBEsol, corrected for its size, and set against HSE06's band edges", "program": "VASP 6.6.1, with our DFT code for the band edges and the permittivity, and pydefect 0.10.1 for the correction", "known_error": "Twenty-four acceptors' levels were 0.26 eV from measured ones on average, and mostly too deep; formation energies were 0.5 eV off for Schottky and Frenkel pairs, nearly all in halides, and a like calculation of neutral oxygen vacancies was 0.8 eV off."}, "notes": ["Charges from +1 to −1 were calculated, in a supercell of 48 atoms whose images lie 9.6 Å apart. There, at one mean-value k-point, away from Γ, VASP relaxed eight defect structures with PBEsol, and then, with r²SCAN, the best at each charge that the defect held. A relaxation stops, often at its first step in the second functional, once it is predicted to gain under 4 meV more in the first or 8 meV in the second, and that gain is counted. One that runs out of steps may have up to 50 meV left. The size correction (after Kumagai and Oba) uses a static permittivity of 8.8 to 9.2 by axis.", "The remaining notes are on the crystal's structure and ground state.", "r²SCAN puts Cu's and Ag's filled d levels too high, so such a compound's gap is typically 0.6 to 1.1 eV too narrow, and can close."], "caution": "Some of these results are doubtful; see the notes after them.", "structure": {"cell": {"a": 8.178, "b": 6.926, "c": 6.631}, "sites": [["Ag", "2a", 0, 0.1596, 0], ["Cd", "4b", 0.2472, 0.3239, 0.496], ["Ga", "2a", 0, 0.8228, 0.4998], ["S", "2a", 0, 0.1338, 0.6146], ["S", "2a", 0, 0.8201, 0.1557], ["S", "4b", 0.2324, 0.6749, 0.6125]], "relaxed_in": "r²SCAN", "starting_structure": "a measured one from the Crystallography Open Database"}, "values": {"host_band_gap_eV": 2.22, "stable_charges": [0, -1], "transition_levels": [{"charges": "0/-1", "above_valence_band_eV": 0.58, "below_conduction_band_eV": 1.64}], "formation_energy_with_fermi_level_at_valence_band_top_eV": {"+1": 1.52, "0": 1.07, "-1": 1.65}, "formation_energy_with_fermi_level_in_mid_gap_eV": 0.54, "growth_for_these_energies": {"favours_the_defect": "most", "chemical_potentials_from_elements_at_0_K_eV": {"Mg": -3.32, "Ga": -2.3}, "in_equilibrium_with": ["solid CdS from the Materials Project", "solid AgS₂ (structure by analogy)", "solid Ag₂S from the Materials Project", "solid MgS from the Materials Project"]}, "unpaired_electrons": {"0": 1, "-1": 0}}, "ground_state": {"method": "r²SCAN", "program": "our DFT code", "energy_above_hull_meV_per_atom": 0, "magnetic_order": "none"}, "notes_on_the_results": {"notes": ["Aligned by the mean electrostatic potential, HSE06's valence-band top lies 0.45 eV below r²SCAN's, and its conduction-band bottom 0.21 eV above r²SCAN's, whose gap is 1.57 eV with the supercell's settings. Unless it is said below, a deep level stays put while those edges move, so its depth changes by that edge's shift.", "No positive state was found to be stable in the gap (though the crossing (+1/0) lies only 0.45 eV inside the valence band).", "At a charge of −1, it has 4 S at 2.40 Å, where Ga had 4 S at 2.28 Å. At a charge of 0, with one unpaired electron, it has 4 S at 2.41 Å, where Ga had 4 S at 2.28 Å.", "At a charge of +1 it or the atoms near it can rearrange, but the best such structure that was found misses being stable by 0.45 eV where it comes nearest: it has 4 S at 2.32 to 2.46 Å, where Ga had 4 S at 2.28 Å, and lies 0.5 Å off the site, and 2 S atoms have moved 0.8 to 0.9 Å off their sites.", "The following capture's numbers are only for information, and aren't settled, since its level may in truth be shallow. At a charge of 0 the defect can capture an electron from the conduction-band bottom, which frees 1.64 eV. The atoms then move, by 0.9 amu^½ Å in mass-weighted distance, and give 0.11 eV to phonons, so the emission peaks at 1.53 eV. Of that relaxation, 0.09 eV is the correction for the cell's size, mostly for the ions' polarisation beyond it. The motion and its forces are only those within the cell. They relax too little within the cell for the phonons' energy to be told from noise, but by a classical estimate the band is 0.18 eV wide at half its height at 300 K. As it came, that energy is 30 meV, for a Huang–Rhys factor of 3.7, which is only for information. The two states' parabolas cross 5.3 eV up, which is the classical barrier to capture without light. Any error in HSE06's gap passes into these energies.", "With the Fermi level less than 0.57 eV below the conduction-band bottom its energy is below zero, so it would form until it had pushed the Fermi level back.", "The depth of the level (0/−1) is nearly all the valence-band top's move to HSE06's and the size correction, so it may in truth be shallow. Only the nearest neighbours are listed, so longer bonds may be left out."]}, "run_times": {"this_property": ["Our DFT code, r²SCAN single point (16 atoms, 36 k-points): 11 s on 4 vCPUs (AMD EPYC).", "Our DFT code, HSE06 single point (16 atoms, 36 k-points): 1.9 min on 16 vCPUs (AMD EPYC).", "Our DFT code, r²SCAN single point with band energies (16 atoms, 54 k-points, bands at 4 k-points): 26 s on 4 vCPUs (AMD EPYC).", "Our DFT code, r²SCAN DFPT Γ-point phonons, permittivity and Born charges with their ground state (16 atoms, 48 k-points, 180-point k-mesh for the density and further k-points of its own for the field's response): 3.2 min on 16 vCPUs (AMD EPYC).", "pydefect, finite-size charge corrections, 14 runs: 2 to 3 s each on 4 vCPUs (AMD EPYC), summing to 36 s.", "Its runs, timed or not, include those on the perfect crystal, and any on an element, but not those behind its hull of competing phases."]}}